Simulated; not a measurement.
{"material": "amorphous Ti₀.₆Mg₀.₄O₁.₆ on GaN", "family": "amorphous insulators on GaN and silicon carbide", "design": {"channel": "GaN", "host": "Ti", "guest": "Mg", "share": 0.4, "nitrogen": 0}, "what": "one cell of amorphous Ti₀.₆Mg₀.₄O₁.₆", "formula": "Mg17Ti26O69", "method": "Quenched from the melt with the learned potential PET-MAD, which also gave the vibrations, and relaxed with its cell in r²SCAN (our DFT code). The gap with vibrations is from one snapshot, so its difference from the gap at rest is noisy. A gap is at Γ. It passes over one filled level for every 20 anions, and up to as many empty ones that are spread over fewer than ten atoms. The optical permittivity is from r²SCAN in VASP.", "check_against_measurements": {"summary": "Barriers for holes were compared with 18 photoemission values from three groups, mostly of simple oxides on GaN. A change of insulator within one group's values was 0.63 eV off, against 1.03 eV for predicting no change, but among the metal oxides alone it was hardly better than predicting no change. Barriers for electrons failed the same check (1.6 eV off, no better than no change), and oxynitrides, the interface's own dipole and the other properties are unchecked.", "properties": {"barrier for holes": {"bar": "missed, with an error in a change of 0.63 eV, where 0.5 was allowed and predicting no change gives 1.03", "least_change_taken_as_resolved": "0.65 eV"}}, "failed": {"barrier for electrons": "an error in a change of 1.63 eV, against a bar of 0.50 and 1.60 for predicting no change"}}, "caveats": ["The hybrid's gaps of these glasses can miss those of real films by about 2 eV either way. Silica's is 9.9 eV against a measured 8.9 (Afanas'ev and Stesmans, 2000), and MgO's barriers on GaN are 2.3 eV for holes and 0.1 for electrons, against a measured 1.2 and 2.8 (Supardan and colleagues, 2019)."], "caution": "Some of these results are doubtful; see the notes after them.", "quench_ps": 14.7, "partly_crystallised": false, "density_g_cm3": 3.446, "optical_permittivity_zz": 4.139, "gap_ev": {"r2scan": 3.397, "hse06": 4.631, "dielectric_dependent_pbe0": 5.317, "dielectric_dependent_pbe0_with_vibrations": 5.147}, "cations": {"Mg": {"anions_around": 5.235, "median_bond_angstrom": 2.059}, "Ti": {"anions_around": 5.346, "median_bond_angstrom": 1.92}}, "largest_force_left_ev_angstrom": 0.031, "structure_from_learned_potential": {"lattice_angstrom": [[10.99, 0.0, 0.0], [0.0, 10.99, 0.0], [0.0, 0.0, 10.99]], "sites_fractional": [["O", 0.6813, 0.3009, 0.6361], ["O", 0.5412, 0.4757, 0.5467], ["O", 0.7925, 0.191, 0.4218], ["O", 0.2798, 0.7778, 0.2823], ["Ti", 0.6425, 0.5825, 0.1999], ["Ti", 0.8129, 0.0384, 0.5297], ["Mg", 0.5903, 0.6288, 0.9019], ["Ti", 0.8849, 0.7007, 0.2096], ["O", 0.2645, 0.1116, 0.9093], ["O", 0.8618, 0.6496, 0.5692], ["O", 0.9546, 0.651, 0.8079], ["Ti", 0.7648, 0.432, 0.998], ["O", 0.2173, 0.9605, 0.471], ["O", 0.7071, 0.0568, 0.6924], ["O", 0.9711, 0.561, 0.2959], ["Ti", 0.0982, 0.138, 0.8337], ["Mg", 0.8631, 0.1653, 0.0042], ["O", 0.35, 0.9108, 0.0937], ["O", 0.0031, 0.798, 0.258], ["Mg", 0.9793, 0.8025, 0.5563], ["O", 0.0125, 0.8398, 0.925], ["Mg", 0.3718, 0.2603, 0.8877], ["O", 0.8243, 0.4371, 0.4628], ["Ti", 0.516, 0.7196, 0.6542], ["O", 0.2982, 0.4094, 0.9543], ["O", 0.2329, 0.2678, 0.1439], ["Mg", 0.0675, 0.0788, 0.552], ["O", 0.7462, 0.6828, 0.3145], ["O", 0.5643, 0.706, 0.4857], ["O", 0.7588, 0.2943, 0.1389], ["O", 0.1245, 0.0327, 0.7144], ["O", 0.5419, 0.8727, 0.684], ["O", 0.1207, 0.2927, 0.7742], ["Mg", 0.5833, 0.3366, 0.1675], ["O", 0.3464, 0.6145, 0.0805], ["O", 0.9533, 0.9742, 0.4548], ["O", 0.7659, 0.5764, 0.9071], ["O", 0.3206, 0.5781, 0.4081], ["O", 0.4377, 0.6511, 0.8023], ["Ti", 0.8428, 0.2358, 0.2692], ["Ti", 0.1239, 0.7493, 0.8327], ["Ti", 0.8301, 0.3147, 0.5822], ["O", 0.2661, 0.8507, 0.8443], ["Ti", 0.884, 0.7402, 0.9499], ["O", 0.8038, 0.5262, 0.1499], ["O", 0.7163, 0.2942, 0.9134], ["O", 0.5659, 0.1915, 0.2696], ["O", 0.0758, 0.6815, 0.4607], ["Ti", 0.2977, 0.4512, 0.1143], ["O", 0.353, 0.7478, 0.5762], ["Ti", 0.3463, 0.9675, 0.9355], ["Mg", 0.0349, 0.4508, 0.8322], ["Ti", 0.5584, 0.0473, 0.341], ["O", 0.9261, 0.091, 0.8463], ["O", 0.4567, 0.4051, 0.7897], ["O", 0.3667, 0.1011, 0.3346], ["O", 0.7652, 0.8332, 0.8711], ["Ti", 0.0963, 0.186, 0.1642], ["Mg", 0.2104, 0.6241, 0.5627], ["O", 0.8007, 0.7927, 0.0971], ["Ti", 0.8166, 0.9777, 0.7933], ["Ti", 0.9894, 0.4794, 0.1414], ["O", 0.1705, 0.5922, 0.8676], ["Mg", 0.3926, 0.2047, 0.1913], ["O", 0.493, 0.2231, 0.0297], ["O", 0.3577, 0.0446, 0.6509], ["O", 0.9038, 0.1014, 0.1988], ["Ti", 0.3377, 0.1351, 0.5072], ["O", 0.5127, 0.1864, 0.7724], ["O", 0.5278, 0.1079, 0.5187], ["O", 0.0486, 0.1701, 0.0126], ["Ti", 0.5301, 0.0434, 0.6701], ["Mg", 0.4359, 0.4369, 0.4], ["O", 0.6087, 0.9485, 0.2172], ["O", 0.879, 0.4341, 0.7127], ["Mg", 0.6844, 0.5614, 0.4657], ["O", 0.1223, 0.7686, 0.6706], ["O", 0.61, 0.472, 0.3083], ["O", 0.6563, 0.6336, 0.711], ["Ti", 0.4032, 0.7236, 0.4121], ["Mg", 0.1935, 0.3436, 0.6083], ["Ti", 0.9667, 0.545, 0.4673], ["Mg", 0.1387, 0.6649, 0.2918], ["Mg", 0.2509, 0.8994, 0.6541], ["Mg", 0.633, 0.8179, 0.3498], ["O", 0.4443, 0.8978, 0.381], ["O", 0.4098, 0.3882, 0.2222], ["O", 0.7223, 0.056, 0.9691], ["Ti", 0.2769, 0.9481, 0.3214], ["Mg", 0.6566, 0.9013, 0.042], ["O", 0.1473, 0.0368, 0.2378], ["O", 0.6015, 0.4886, 0.0568], ["Ti", 0.8211, 0.5893, 0.7257], ["O", 0.978, 0.6391, 0.0694], ["O", 0.1531, 0.5072, 0.1746], ["O", 0.9188, 0.1747, 0.6027], ["O", 0.9413, 0.4086, 0.9905], ["Mg", 0.9858, 0.967, 0.2814], ["Ti", 0.6021, 0.1624, 0.9201], ["O", 0.9923, 0.317, 0.2331], ["O", 0.2674, 0.4968, 0.6724], ["O", 0.6968, 0.9646, 0.4381], ["Ti", 0.3287, 0.5258, 0.8178], ["O", 0.1865, 0.1979, 0.5065], ["O", 0.3849, 0.3006, 0.5422], ["Ti", 0.5195, 0.3498, 0.645], ["Ti", 0.4165, 0.7526, 0.1277], ["O", 0.8793, 0.9158, 0.6555], ["O", 0.5512, 0.7498, 0.032], ["O", 0.0722, 0.4499, 0.5348], ["O", 0.5036, 0.9968, 0.9027], ["O", 0.5108, 0.6932, 0.2598]]}, "structure_after_r2scan": {"lattice_angstrom": [[11.124, 0.182, 0.1], [0.182, 10.951, 0.03], [0.1, 0.03, 10.928]], "sites_fractional": [["O", 0.6831, 0.3029, 0.6331], ["O", 0.5329, 0.4756, 0.5462], ["O", 0.7944, 0.1924, 0.4175], ["O", 0.2802, 0.781, 0.2862], ["Ti", 0.6461, 0.5796, 0.2015], ["Ti", 0.8148, 0.0406, 0.5263], ["Mg", 0.5875, 0.6234, 0.9036], ["Ti", 0.8828, 0.7003, 0.2118], ["O", 0.2668, 0.1138, 0.9068], ["O", 0.8699, 0.6554, 0.5767], ["O", 0.9591, 0.6456, 0.8117], ["Ti", 0.7709, 0.4319, 0.9962], ["O", 0.2205, 0.962, 0.4741], ["O", 0.708, 0.0543, 0.6882], ["O", 0.967, 0.5586, 0.2974], ["Ti", 0.0973, 0.1411, 0.8354], ["Mg", 0.8669, 0.1494, 0.0124], ["O", 0.3486, 0.9165, 0.0974], ["O", 0.9991, 0.7939, 0.2605], ["Mg", 0.9845, 0.8008, 0.5573], ["O", 0.0069, 0.8414, 0.9266], ["Mg", 0.3705, 0.2593, 0.8873], ["O", 0.8183, 0.445, 0.4693], ["Ti", 0.5168, 0.716, 0.6545], ["O", 0.2978, 0.4121, 0.9544], ["O", 0.2349, 0.2658, 0.1419], ["Mg", 0.069, 0.0795, 0.5511], ["O", 0.7442, 0.6771, 0.3167], ["O", 0.5653, 0.7045, 0.4852], ["O", 0.7591, 0.2892, 0.1312], ["O", 0.1261, 0.0356, 0.7155], ["O", 0.5452, 0.8678, 0.6861], ["O", 0.1174, 0.296, 0.7773], ["Mg", 0.5825, 0.3373, 0.162], ["O", 0.3461, 0.617, 0.0857], ["O", 0.9584, 0.9745, 0.4546], ["O", 0.7672, 0.5832, 0.9116], ["O", 0.3226, 0.5827, 0.4088], ["O", 0.4366, 0.6435, 0.8005], ["Ti", 0.8421, 0.2316, 0.2642], ["Ti", 0.1256, 0.7569, 0.8361], ["Ti", 0.8339, 0.3213, 0.5877], ["O", 0.2659, 0.8537, 0.8474], ["Ti", 0.8821, 0.7388, 0.949], ["O", 0.8055, 0.5171, 0.1525], ["O", 0.7102, 0.3037, 0.9071], ["O", 0.5663, 0.1924, 0.2675], ["O", 0.079, 0.6704, 0.4638], ["Ti", 0.2973, 0.4563, 0.1145], ["O", 0.3568, 0.75, 0.579], ["Ti", 0.3488, 0.9689, 0.9355], ["Mg", 0.0357, 0.4596, 0.8324], ["Ti", 0.5607, 0.0481, 0.3394], ["O", 0.9264, 0.0949, 0.8466], ["O", 0.4428, 0.3979, 0.7794], ["O", 0.3688, 0.1017, 0.3336], ["O", 0.7681, 0.8368, 0.8684], ["Ti", 0.102, 0.1861, 0.1638], ["Mg", 0.2173, 0.6363, 0.5652], ["O", 0.7927, 0.7865, 0.097], ["Ti", 0.8208, 0.9815, 0.7925], ["Ti", 0.9892, 0.4776, 0.1426], ["O", 0.1754, 0.6026, 0.8782], ["Mg", 0.3953, 0.206, 0.1896], ["O", 0.4944, 0.2283, 0.0267], ["O", 0.3617, 0.0432, 0.653], ["O", 0.8998, 0.0937, 0.1946], ["Ti", 0.3399, 0.1344, 0.5079], ["O", 0.5163, 0.1857, 0.7698], ["O", 0.5286, 0.107, 0.5194], ["O", 0.0514, 0.1626, 0.0141], ["Ti", 0.532, 0.0394, 0.6723], ["Mg", 0.4327, 0.4355, 0.3982], ["O", 0.6056, 0.9472, 0.214], ["O", 0.8749, 0.4346, 0.7198], ["Mg", 0.6744, 0.5533, 0.4638], ["O", 0.1264, 0.7735, 0.6714], ["O", 0.6082, 0.4673, 0.3076], ["O", 0.6562, 0.6278, 0.7118], ["Ti", 0.4068, 0.7254, 0.4118], ["Mg", 0.1888, 0.3453, 0.6097], ["Ti", 0.9639, 0.5425, 0.4697], ["Mg", 0.1417, 0.6637, 0.2935], ["Mg", 0.2534, 0.9033, 0.6576], ["Mg", 0.6342, 0.8175, 0.3502], ["O", 0.4457, 0.8964, 0.3815], ["O", 0.4079, 0.3882, 0.2207], ["O", 0.7218, 0.0583, 0.9656], ["Ti", 0.2799, 0.9506, 0.3225], ["Mg", 0.6508, 0.9025, 0.0335], ["O", 0.1463, 0.038, 0.2438], ["O", 0.6044, 0.4931, 0.0564], ["Ti", 0.822, 0.593, 0.7282], ["O", 0.9749, 0.6374, 0.0715], ["O", 0.1509, 0.5073, 0.1771], ["O", 0.9165, 0.1738, 0.5996], ["O", 0.9447, 0.4094, 0.9894], ["Mg", 0.9888, 0.9647, 0.2806], ["Ti", 0.607, 0.1713, 0.9155], ["O", 0.9906, 0.311, 0.2313], ["O", 0.2495, 0.5, 0.6742], ["O", 0.702, 0.9662, 0.4321], ["Ti", 0.3239, 0.5257, 0.8157], ["O", 0.1896, 0.1979, 0.5122], ["O", 0.385, 0.3008, 0.5354], ["Ti", 0.518, 0.3431, 0.6383], ["Ti", 0.4166, 0.7554, 0.1266], ["O", 0.8858, 0.9183, 0.6553], ["O", 0.5435, 0.7554, 0.0222], ["O", 0.0512, 0.4273, 0.5339], ["O", 0.5037, 0.9971, 0.9018], ["O", 0.514, 0.6944, 0.2564]]}, "notes_on_the_results": {"known_limit": "Against 12 measured cases on GaN and SiC, ten of this method's conduction edges were within about 0.8 eV, as often high as low. MgO's was about 3 eV too low, and that of an oxide of Al and Ti 1.5 eV too high. So a change in the barrier for electrons between insulators was no better than predicting none. "}, "run_times": ["r²SCAN and HSE06 on the channel's crystal in our DFT code (4 atoms): 11 s on 16 vCPUs (Intel Xeon).", "melt, quench and vibrations of the glass with PET-MAD, 6 runs (112 atoms): 1,407 to 3,600 s each on 4 vCPUs (AMD EPYC, Intel Xeon).", "r²SCAN relaxation of the glass in our DFT code, 6 runs (112 atoms): 219 to 742 s each on 16 vCPUs (AMD EPYC, Intel Xeon).", "levels of the glass in our DFT code, once with HSE06 and twice with dielectric-dependent PBE0, 6 runs (112 atoms): 302 to 437 s each on 16 vCPUs (AMD EPYC).", "melt and quench of the insulator on the channel with PET-MAD, 10 runs (294 atoms): 836 to 1,898 s each on 16 vCPUs (AMD EPYC, Intel Xeon).", "r²SCAN relaxation of the stack in our DFT code, 10 runs (384 atoms): 339 to 1,080 s each on 16 vCPUs (AMD EPYC, Intel Xeon)."]}